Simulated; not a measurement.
{"formula": "ZnBeTe2", "space_group": "Pmn2_1", "property": "point defect", "of": {"defect": "Be vacancy"}, "method": {"name": "r²SCAN+rVV10 supercell at one k-point, searched from several starting structures in PBEsol, corrected for its size, and set against HSE06's band edges", "program": "VASP 6.6.1, with our DFT code for the band edges and the permittivity, and pydefect 0.10.1 for the correction"}, "notes": ["Charges from +4 to −2 were calculated, in a supercell of 48 atoms whose images lie 10.2 Å apart. There, at one mean-value k-point, away from Γ, VASP relaxed 32 defect structures with PBEsol, and then, with r²SCAN+rVV10, the best at each charge that the defect held. A relaxation stops, often at its first step in the second functional, once it is predicted to gain under 4 meV more in the first or 8 meV in the second, and that gain is counted. One that runs out of steps may have up to 50 meV left. The size correction (after Kumagai and Oba) uses a static permittivity of 9.2 to 9.4 by axis.", "At a charge of 0 or above, the vacancy's holes can bond the anions around it in many ways. So further starting structures brought those anions together, or moved one towards the empty site. The most promising new structures, if any, were also relaxed in r²SCAN+rVV10, and count where it finds them clearly lower. A still lower one isn't ruled out.", "The remaining notes are on the crystal's structure and ground state.", "The gap in r²SCAN+rVV10 is typically 20 to 30% too narrow, by our tests.", "With spin–orbit coupling a gap in r²SCAN+rVV10 is usually too narrow, so it needn't be nearer the real one than the gap without."], "caution": "Some of these results are doubtful; see the notes after them.", "structure": {"cell": {"a": 4.134, "b": 8.298, "c": 5.859}, "sites": [["Zn", "2a", 0, 0.1342, 0], ["Be", "2a", 0, 0.6169, 0.0014], ["Te", "2a", 0, 0.3887, 0.2672], ["Te", "2a", 0, 0.8625, 0.229]], "relaxed_in": "r²SCAN+rVV10", "starting_structure": "a calculated one from the Alexandria database"}, "values": {"host_band_gap_eV": 2.63, "stable_charges": [0, -1, -2], "further_charges_may_be_stable": true, "transition_levels": [{"charges": "0/-1", "above_valence_band_eV": null, "below_conduction_band_eV": null}, {"charges": "-1/-2", "above_valence_band_eV": 0.39, "below_conduction_band_eV": 2.24}], "formation_energy_with_fermi_level_at_valence_band_top_eV": {"0": null, "-1": 2.2, "-2": 2.58}, "formation_energy_with_fermi_level_in_mid_gap_eV": -0.04, "growth_for_these_energies": {"favours_the_defect": "most", "chemical_potentials_from_elements_at_0_K_eV": {"Be": -0.92}, "in_equilibrium_with": ["the phases into which the crystal would decompose, in its place", "elemental Te", "solid BeTe from the Materials Project"]}, "opposite_growth": {"chemical_potentials_from_elements_at_0_K_eV": {"Be": 0.0}, "in_equilibrium_with": ["the phases into which the crystal would decompose, in its place", "elemental Be"], "adds_to_formation_energy_eV": 0.92}, "unpaired_electrons": {"-1": 1, "-2": 0}}, "ground_state": {"method": "r²SCAN+rVV10", "program": "our DFT code", "energy_above_hull_meV_per_atom": 13, "magnetic_order": "none"}, "notes_on_the_results": {"notes": ["Aligned by the mean electrostatic potential, HSE06's valence-band top lies 0.27 eV below r²SCAN+rVV10's, and its conduction-band bottom 0.17 eV above r²SCAN+rVV10's, whose gap is 2.19 eV with the supercell's settings. These values leave out spin–orbit coupling, which narrows the ground state's gap by 0.25 eV. Unless it is said below, a deep level stays put while those edges move, so its depth changes by that edge's shift.", "The level (0/−1) isn't given: a further hole may well be held like the one before it, but this method can't show how deeply. It isn't known whether the defect can turn positive. At a charge of −1 the hole has a wide orbital made of the band's own states, so that hole's energy is counted from the valence-band top, and moves with it from r²SCAN to HSE06.", "At a charge of −2, its 4 nearest Te (at first 2.44 to 2.48 Å away) move about 0.05 Å inwards. At a charge of −1, with one unpaired electron and 57% of the atoms' spin on three Te, its 4 nearest Te (at first 2.44 to 2.48 Å away) move about 0.05 Å inwards.", "These energies put the crystal 13 meV per atom above its competing phases of other formulas, which is within the functional's error, so it is taken as level with them, which narrows the chemical potentials' range or fixes them.", "The following capture's numbers are only for information, and aren't settled, since a carrier has a wide orbital, which so small a cell confines. At a charge of −1 the defect can capture an electron from the conduction-band bottom, which frees 2.24 eV. The atoms then move, by 1.8 amu^½ Å in mass-weighted distance, and give 0.11 eV to phonons, so the emission peaks at 2.13 eV. Of that relaxation, 0.04 eV is the correction for the cell's size, mostly for the ions' polarisation beyond it. The motion and its forces are only those within the cell. They relax too little within the cell for the phonons' energy to be told from noise, but by a classical estimate the band is 0.18 eV wide at half its height at 300 K. As it came, that energy is 37 meV, for a Huang–Rhys factor of 3.0, which is only for information. The two states' parabolas cross 10.3 eV up, which is the classical barrier to capture without light. Any error in HSE06's gap passes into these energies.", "These further numbers aren't settled. By r²SCAN+rVV10's own states, at +4, +3, +2, +1, 0, −1 and −2, (0/−1) lies 0.12 eV inside the valence band. A carrier in a wide orbital is counted from its band edge there, and moves with it from r²SCAN to HSE06. The energy of so spread a hole depends on the cell. At its one k-point, the perfect crystal's highest filled level lies 0.44 eV below the valence-band top.", "These numbers aren't settled, and are only for information. With the Fermi level at the valence-band top, the formation energy came out at 2.13 eV or less at a charge of 0. A bound isn't a run's energy, but that of the next charge with a weakly bound carrier added.", "With the Fermi level at the valence-band top, the formation energy is 3.96 eV at a charge of +4, 3.24 eV at +3, 3.04 eV at +2 and 2.42 eV at +1. By these runs those charges are never stable, and in a larger cell the defect may not keep them.", "With the Fermi level less than 1.33 eV below the conduction-band bottom its energy is below zero, so it would form until it had pushed the Fermi level back.", "HSE06 often makes so wide a gap too narrow, by a few tenths of an eV or, in the widest, by over 2 eV, so levels may lie further from one edge or both than is given, and one just inside the true gap may be missed. The edges' error also passes into the formation energies of charged states, and of those with a shallow or localised carrier."], "on_the_method": {"known_error": "This sort of defect wasn't checked systematically, but donors' levels deeper than 0.1 eV were 0.4 eV from measured ones on average, and anion vacancies' 0.6 eV; formation energies were 0.5 eV off for Schottky and Frenkel pairs, nearly all in halides, and a like calculation of neutral oxygen vacancies was 0.8 eV off."}}, "run_times": {"this_property": ["Our DFT code, r²SCAN single point, 2 runs (8 atoms): 7 s (48 k-points) and 15 s (210 k-points) on 4 vCPUs (AMD EPYC).", "Our DFT code, r²SCAN single point with band energies, 2 runs (8 atoms, 48 k-points): 13 s (bands at 18 k-points) and 26 s (bands at 87 k-points) on 4 vCPUs (AMD EPYC).", "Our DFT code, HSE06 single point with band energies (8 atoms, 64 k-points, bands at 1 k-point): 46 s on 16 vCPUs (Intel Xeon).", "Our DFT code, r²SCAN single point with band energies (8 atoms, 108 k-points, bands at 4 k-points): 11 s on 4 vCPUs (Intel Xeon).", "Our DFT code, r²SCAN DFPT Γ-point phonons, permittivity and Born charges with their ground state (8 atoms, 80 k-points, 350-point k-mesh for the density and further k-points of its own for the field's response): 74 s on 16 vCPUs (Intel Xeon).", "pydefect, finite-size charge corrections, 30 runs: 2 to 3 s each on 4 vCPUs (AMD EPYC), summing to 69 s.", "Its runs, timed or not, include those on the perfect crystal, and any on an element, but not those behind its hull of competing phases."]}}